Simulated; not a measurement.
{"formula": "GdV0.5Fe0.5O3", "space_group": "Pnma", "property": "random alloy", "of": {"alloy": "GdV1-xFexO3", "x": 0.5}, "method": {"name": "r²SCAN+U (U = 2.5 eV on Fe and 1 eV on V) on a special quasirandom cell of 80 atoms, at 0 K and without the entropy of mixing; the gap is HSE06's without spin–orbit coupling, from that cell's highest filled level to its lowest empty one", "program": "The DFT code, and icet 4.0 for the arrangement", "known_error": "In our tests on 44 magnetic insulators of 3d metals, HSE06 missed the measured gap, mostly an edge of absorption, by 0.7 eV on average, and was usually too wide."}, "notes": ["The gap is that of one small arrangement, whose outermost levels may lie on a few atoms, so it can differ in a larger cell.", "r²SCAN+U can choose the wrong magnetic order for an end member, or give one to a crystal that really has none.", "The distances are means over each shared site's 6 nearest atoms.", "The formation energy is relative to ferromagnetic hcp Gd, Fe's fitted energy, V's fitted energy and O₂'s fitted energy."], "caution": "Some of these results are doubtful; see the notes after them.", "structure": {"cell": {"a": 5.661, "b": 7.634, "c": 5.338}, "sites": [["Gd", "4c", 0.0659, 0.25, 0.4825], [{"V": 0.5, "Fe": 0.5}, "4a", 0, 0, 0], ["O", "4c", 0.4653, 0.25, 0.6039], ["O", "8d", 0.1948, 0.5537, 0.6983]], "relaxed_in": "r²SCAN+U", "starting_structure": "one between the relaxed GdVO3 and GdFeO3, both begun in the structure of GdVO3, which is a calculated one from the Materials Project"}, "values": {"band_gap_eV": 2.14, "mixing_energy_meV_per_atom": 3.6, "interaction_parameter_eV_per_shared_site": 0.072, "formation_energy_eV_per_atom": -3.021, "net_spin_moment_μB_per_atom": 0.0, "mean_sizes_of_spin_moments_in_atomic_spheres_μB": {"Gd": 6.85, "Fe": 3.93, "V": 1.44}, "density_g_per_cm3": 7.45, "volume_Å3_per_atom": 11.54, "volume_above_vegards_law_percent": 0.0, "mean_nearest_neighbour_distances_Å": {"V–O": 2.01, "Fe–O": 2.02}}, "ground_state": {"method": "r²SCAN+U", "program": "dft", "energy_above_hull_meV_per_atom": 4}, "notes_on_the_results": {"notes": ["The cell's spins were started in the antiferromagnetic order that was found for GdFeO3, with its ions' orbitals filled as in the end members. Another cell, which was started in GdVO3's order, gave a mixing energy of 17.8 meV per atom, at x = 0.5. No other start was tried, so a lower state may exist, and a real alloy's spins may be disordered. The mixing energy is taken from each end member's own lowest state, which for GdVO3 is ferrimagnetic.", "The structure is the supercell's average, in GdVO3's symmetry, and the atoms lie up to 0.03 Å from its sites. A learned potential took the relaxation's first steps, and DFT finished it.", "Another structure of this formula, one from the Materials Project in space group P2_1/c, lies 1 meV per atom above the crystal, which counts as a tie, and has nearly the same volume."]}, "run_times": {"this_property": ["r²SCAN+U single point, 12 runs (20 atoms, spin-polarised): from 8 s (24 k-points, light settings) to 2.1 min (180 k-points) on 4 vCPUs, summing to 13 min.", "r²SCAN+U single point, 33 runs (spin-polarised, light settings): from 15 s to 1.8 min (both of those: 20 atoms, 90 k-points) on 16 vCPUs, summing to 22 min.", "r²SCAN+U search for the lowest filling of the orbitals, 3 runs (20 atoms, 18 k-points, spin-polarised, light settings): 48 s to 13 min each on 4 vCPUs (Intel Xeon), summing to 16 min.", "r²SCAN+U relaxation, 2 runs (20 atoms, spin-polarised): 80 s (36 k-points, 9 steps) and 5.1 min (180 k-points, 5 steps) on 4 vCPUs (Intel Xeon).", "r²SCAN+U relaxation (20 atoms, 90 k-points, spin-polarised, 4 steps): 23 s on 16 vCPUs (AMD EPYC).", "r²SCAN+U single point with band energies (20 atoms, 180 k-points, bands at 117 k-points, spin-polarised): 4 s on one H100 GPU.", "r²SCAN+U single point with band energies (20 atoms, 180 k-points, bands at 42 k-points, spin-polarised): 88 s on 4 vCPUs (Intel Xeon Platinum 8488C).", "The learned potential PET-OMat, first guess at the structure, which DFT may not use (20 atoms): 11 s on 4 vCPUs (AMD EPYC).", "r²SCAN+U single point, 27 runs (20 atoms, spin-polarised): from 10 s (36 k-points, light settings) to 52 s (36 k-points) on 4 vCPUs, summing to 11 min.", "r²SCAN+U single point, 22 runs (spin-polarised): from 6 s (20 atoms, 36 k-points, light settings) to 35 min (80 atoms, 48 k-points) on 16 vCPUs, summing to 50 min.", "r²SCAN+U relaxation, 6 runs (spin-polarised): from 16 s (20 atoms, 36 k-points, 5 steps) to 28 min (80 atoms, 3×3×3 k-mesh, 6 steps) on 16 vCPUs, summing to 47 min.", "r²SCAN+U single point with band energies, 4 runs (spin-polarised): from 36 s (20 atoms, 180 k-points, bands at 102 k-points) to 19 min (80 atoms, 48 k-points, bands at 36 k-points) on 16 vCPUs, summing to 34 min.", "The learned potential PET-OMat, relaxations of the shaken end members, with the choice of their supercell, 2 runs (80 atoms): 27 to 28 s each on 4 vCPUs (AMD EPYC).", "icet and the learned potential PET-OMat, search for a special quasirandom structure, and its relaxation to start DFT from, 2 runs (80 atoms): 22 to 23 s each on 4 vCPUs (AMD EPYC).", "r²SCAN+U relaxation, unconverged, 3 runs (80 atoms, 3×3×3 k-mesh, spin-polarised): from 32 min (6 steps) to 47 min (7 steps) on 16 vCPUs, summing to 2.0 h.", "r²SCAN+U relaxation, with its SCF unconverged (80 atoms, 3×3×3 k-mesh, spin-polarised): 38 min on 16 vCPUs (AMD EPYC).", "r²SCAN+U relaxation, unconverged (80 atoms, 3×3×3 k-mesh, spin-polarised, 6 steps): 4.2 h on 32 vCPUs (Intel Xeon).", "HSE06 single point (80 atoms, 8 k-points, spin-polarised): 17 min on 32 vCPUs (Intel Xeon).", "Together these used 231 vCPU-hours and 4 s of an H100.", "Its runs, timed or not, include those on its pure end members."]}}